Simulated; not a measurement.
{"formula": "CoRuRh4", "space_group": "Pmmm", "property": "relaxed structure and formation energy", "method": {"name": "r²SCAN", "program": "dft", "known_error": "On magnetic metals in our tests, it missed measured formation enthalpies by 0.08 eV per atom and volumes by 2% on average. Its competing phases and elements may have used any of our builds. Put on one zero, their energies agreed within 0.13 meV per atom in nine of ten, but about one magnetic run in fifty ended in another state."}, "notes": ["A learned potential took the relaxation's first steps, and DFT finished it. No distortion of lower symmetry was looked for, except any that an order of spins or orbitals brings, so the crystal may be unstable against one.", "The hull is built from a list of measured and predicted phases of these elements, in the same method. Most of those were relaxed by a learned potential and then loosely by DFT, which in a few left the potential's cell as it was.", "In our tests the cohesive energies of 22 transition metals missed by 0.4 eV per atom on average, and a compound carries its elements' errors in proportion.", "The states at the Fermi level are averaged over about 0.1 eV.", "A label such as Rh1 counts that element's sites, in the structure's order.", "The formation energy is relative to ferromagnetic fcc Co (lower in r²SCAN than its usual form), hcp Ru and fcc Rh.", "Our list of phases has no other structure of this formula, so none was compared.", "r²SCAN puts the magnetic metals Cr, Fe and Co too low in energy beside many of their compounds, so one that has been made can seem unstable, most of all where that element is among its competing phases. In our tests, the formation energies of CoSb, Co₂P, Zr₂Co, HfCo₂, FeGe, FeSi and Cr₃Si lay about 0.1 to 0.2 eV per atom above measured ones, but those of Pt's alloys with Cr or Fe (CrPt₃, FePt, FePt₃ and Fe₃Pt) lay about as far below.", "r²SCAN can give a metal moments that are too large, or that the real one lacks, and can choose the wrong order."], "values": {"formation_energy_eV_per_atom": 0.054, "energy_above_hull_meV_per_atom": 66, "cohesive_energy_eV_per_atom": 5.41, "band_gap_eV": 0.0, "states_at_fermi_level_per_eV_per_atom": 1.24, "unenhanced_sommerfeld_coefficient_mJ_per_K2_per_mol_of_atoms": 2.92, "density_g_per_cm3": 11.87, "volume_Å3_per_atom": 13.33, "magnetic_order": "antiferromagnetic", "kind_of_order_is_decided_in_this_method": true, "net_moment_μB_per_formula_unit": 0.0, "dimensions_of_bonding": 3, "is_polar": false, "nearest_neighbours_Å": {"Rh–Rh": 2.57, "Co–Rh": 2.64, "Ru–Rh": 2.66}, "neighbours": {"Co": "10 Rh (8 at 2.64 and 2 at 2.66 Å) and 2 Co at 2.67 Å [cuboctahedron]", "Ru": "10 Rh (8 at 2.66 and 2 at 2.71 Å) and 2 Ru at 2.67 Å [cuboctahedron]", "Rh1": "4 Ru at 2.66 Å, 1 Co at 2.66 Å and 7 Rh (1 at 2.66, 2 at 2.67 and 4 at 2.68 Å) [cuboctahedron]", "Rh2": "7 Rh (1 at 2.57, 2 at 2.67 and 4 at 2.68 Å), 4 Co at 2.64 Å and 1 Ru at 2.71 Å [cuboctahedron]"}, "lowest_mixture_of_other_formulas": [{"formula": "RuRh8", "space_group": "I4/mmm", "share_of_atoms": 0.459, "formation_energy_eV_per_atom": -0.002, "structure_is_from": "Alexandria"}, {"formula": "Co7Rh6", "space_group": "R-3m", "share_of_atoms": 0.309, "formation_energy_eV_per_atom": -0.029, "structure_is_from": "our own calculations"}, {"formula": "RuRh", "space_group": "P-3m1", "share_of_atoms": 0.231, "formation_energy_eV_per_atom": -0.008, "structure_is_from": "Alexandria"}], "energy_above_that_mixture_meV_per_atom": 66}, "structure": {"cell": {"a": 2.665, "b": 3.756, "c": 7.989}, "sites": [["Co", "1a", 0, 0, 0], ["Ru", "1h", 0.5, 0.5, 0.5], ["Rh", "2q", 0, 0, 0.3332], ["Rh", "2t", 0.5, 0.5, 0.1611]], "relaxed_in": "r²SCAN", "before_relaxation": {"source": "a calculated one from the Alexandria database", "space_group": "Pmmm", "cell": {"a": 2.695, "b": 3.78, "c": 8.069}, "sites": [["Co", "1a", 0, 0, 0], ["Ru", "1h", 0.5, 0.5, 0.5], ["Rh", "2q", 0, 0, 0.3325], ["Rh", "2t", 0.5, 0.5, 0.1605]]}}, "run_times": {"relaxation_and_ground_state": ["The learned potential PET-OMat, first guess at the structure, which DFT may not use (6 atoms): 8 s on 4 vCPUs (AMD EPYC).", "r²SCAN single point, 8 runs (6 atoms): from 17 s (576 k-points, light settings) to 64 s (1,100 k-points, spin-polarised) on 4 vCPUs (Intel Xeon), summing to 4.8 min.", "r²SCAN single point, 11 runs (spin-polarised): from 7 s (12 atoms, 288 k-points, light settings) to 75 s (24 atoms, 144 k-points, light settings) on 16 vCPUs, summing to 5.1 min.", "r²SCAN relaxation, 4 runs (spin-polarised): from 14 s (6 atoms, 480 k-points, 5 steps) to 54 s (12 atoms, 560 k-points, 4 steps) on 16 vCPUs, summing to 2.1 min.", "r²SCAN single point with band energies (12 atoms, 560 k-points, bands at 268 k-points, spin-polarised): 67 s on 16 vCPUs (AMD EPYC).", "Together these used 2.5 vCPU-hours."]}}